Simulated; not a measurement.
{"formula": "Y8GeP3S4", "space_group": "R-3m", "property": "surface energy and work function", "of": {"face": "(1 0 -1 1)", "terminations": ["half a plane of Y, with P2S2 at 1.61 Å beneath it as cut", "half a plane of Y, with GePS2 at 1.62 Å beneath it as cut"]}, "method": {"name": "r²SCAN on a slab", "program": "dft", "known_error": "In our r²SCAN tests, work functions were 0.2 eV too low on average and up to 0.7 (37 faces of 16 crystals), and five elements' mean surface energies within 21% of measurement; compounds' are untested."}, "notes": ["The surface stress is rough: in our test on one face of a metal, it went from 0.8 to 1.9 N/m with the mesh and the thickness.", "The cut leaves half of one plane on each side, and a face that ends in a whole plane can have very different values.", "The cut breaks 14.5 Y–S (2.84 to 2.86 Å), 5.4 Y–P (2.79 Å) and 1.8 Y–Ge (2.80 Å) bonds per nm², for the two new faces together.", "The slab's two sides differ, so its energy and stress are their means, and any pair of numbers is in the order of the terminations.", "The slab is bare and stoichiometric. A learned potential (PET-OMat) chose its cut and starting positions, from which r²SCAN relaxed it, with its middle held. A reconstruction may have been missed, and no other thickness was tried."], "values": {"mean_surface_energy_J_per_m2": 1.59, "work_function_eV": [2.91, 2.51], "mean_tensile_surface_stress_averaged_over_directions_N_per_m": -0.2, "outer_atoms_move_out_from_slab_middle_A": [{"Y": -0.31}, {"Y": -0.29}]}, "structure": {"cell": {"a": 7.982, "c": 19.531}, "sites": [["Y", "6c", 0, 0, 0.2531], ["Y", "18h", 0.166, 0.834, 0.5856], ["Ge", "3a", 0, 0, 0], ["P", "9e", 0.5, 0, 0], ["S", "3b", 0, 0, 0.5], ["S", "9d", 0.5, 0, 0.5]], "relaxed_in": "r²SCAN", "starting_structure": "a calculated one from the Alexandria database", "slab": {"atoms": 32, "thickness_A": 13.0, "surface_cell": {"a": 7.98, "b": 7.98, "gamma": 120.0}}}, "ground_state": {"method": "r²SCAN", "program": "dft", "energy_above_hull_meV_per_atom": 7, "magnetic_order": "none"}, "run_times": {"this_property": ["The learned potential PET-OMat, first guess at the structure, which DFT may not use (16 atoms): 8 s on 4 vCPUs (AMD EPYC).", "The learned potential PET-OMat, screening and relaxations of candidate slabs, 3 runs (at most 112 atoms): from 40 s (1 face) to 2.0 min (12 faces) on 16 vCPUs (AMD EPYC), summing to 3.7 min.", "r²SCAN relaxation in a fixed cell, 4 runs (32 atoms, 25 k-points, cell with vacuum): from 54 s (5 steps) to 2.0 min (4 steps) on 16 vCPUs, summing to 5.1 min.", "r²SCAN single point, 7 runs: from 38 s (16 atoms, 490 k-points) to 90 s (32 atoms, 49 k-points, cell with vacuum) on 16 vCPUs (Intel Xeon), summing to 6.8 min.", "Together these used 4.2 vCPU-hours.", "These runs were for 4 cuts of its faces together."]}}